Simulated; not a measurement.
{"formula": "BiOCl", "space_group": "P4/nmm", "property": "one free layer's structure and bands, and the energy to peel it off the crystal", "method": {"name": "r²SCAN+rVV10, with HSE06 for the gap that is marked so", "program": "dft", "known_error": "In our tests its exfoliation energies lay within the wide scatter of measurements for three crystals and 35% under the one measurement for a fourth, the gaps of 11 monolayers were on average a fifth narrower than tunnelling spectra give on a substrate (which itself narrows them), and the ionisation energies of three dichalcogenides were within 0.15 eV of the usual values on a substrate, so that with the narrow gaps their affinities came out 0.4 to 0.6 eV too large, while wide-gap BN's ionisation energy was 1.5 eV too small. Those tests were all without HSE06."}, "notes": ["The layer's other figures leave out spin–orbit coupling.", "The shortest contact between the crystal's layers is Cl–Cl.", "The layer was relaxed with about 14 Å of vacuum between its images, keeping its symmetry, and wasn't tested for distortions or unstable vibrations. Its cell is converged to about 0.3% by its stress, with any steps made between relaxations in fixed cells.", "The space group and the ground state are the bulk crystal's, as are the sizes of the errors in the later notes, though their warnings about the method hold for the layer too.", "The remaining notes are on the crystal's structure and ground state.", "Without spin–orbit coupling, a wide gap in r²SCAN+rVV10 of an oxide of Bi is typically within about 10% of the measured edge of absorption.", "With spin–orbit coupling a gap in r²SCAN+rVV10 is usually too narrow, so it needn't be nearer the real one than the gap without."], "caution": "Some of these results are doubtful; see the notes after them.", "structure": {"free_layer": {"layer_group_in_its_standard_setting": "p4/nmm", "cell": {"a": 3.851, "b": 3.851, "gamma": 90.0}, "columns": ["element", "x", "y", "height_Å"], "atoms": [["Bi", 0.5, 0.5, -1.266], ["Bi", 0.0, 0.0, 1.266], ["O", 0.0, 0.5, 0.0], ["O", 0.5, 0.0, 0.0], ["Cl", 0.0, 0.0, -2.654], ["Cl", 0.5, 0.5, 2.654]], "relaxed_in": "r²SCAN+rVV10"}, "bulk_crystal": {"origin_choice": 2, "cell": {"a": 3.887, "c": 7.377}, "sites": [["Bi", "2c", 0.25, 0.25, 0.17], ["O", "2a", 0.75, 0.25, 0], ["Cl", "2c", 0.25, 0.25, 0.6492]], "relaxed_in": "r²SCAN+rVV10", "starting_structure": "a measured one from the Crystallography Open Database"}}, "values": {"exfoliation_energy_meV_per_Å2": 25.6, "exfoliation_energy_meV_per_atom": 64, "layer_band_gap_eV": 3.2, "layer_gap_is_direct": false, "layer_least_direct_gap_eV": 3.95, "layer_valence_top_at": "a point 0.8 of the way from Γ to X", "layer_conduction_bottom_at": "Γ", "layer_band_gap_hse06_eV": 3.78, "layer_band_gap_with_spin_orbit_eV": 2.84, "layer_ionisation_energy_eV": 7.71, "layer_electron_affinity_eV": 4.52, "layer_magnetic_order": "none", "layer_thickness_between_outermost_nuclei_Å": 5.31, "layer_strain_when_freed_percent": -0.9, "layer_spacing_in_the_crystal_Å": 7.38, "shortest_contact_between_layers_Å": 3.52}, "ground_state": {"method": "r²SCAN+rVV10", "program": "dft", "energy_above_hull_meV_per_atom": 0, "magnetic_order": "none"}, "notes_on_the_results": {"notes": ["Where the edges lie is less sure than the gap, since other valleys may come close.", "In HSE06, by the DFT code, at the same positions and without spin–orbit coupling, the layer's gap is 3.78 eV, indirect by 0.90 eV. The crystal's gap in HSE06 is 3.58 eV.", "In the DFT code's r²SCAN+rVV10, the layer's gap is 2.84 eV with spin–orbit coupling and 3.20 eV without."]}, "run_times": {"this_property": ["r²SCAN+rVV10 single point, 5 runs (6 atoms): from 4 s (36 k-points, cell with vacuum) to 7 s (144 k-points) on 4 vCPUs (AMD EPYC), summing to 25 s.", "r²SCAN+rVV10 relaxation in a fixed cell, 3 runs (6 atoms, 36 k-points, cell with vacuum): from 9 s (5 steps) to 13 s (4 steps) on 4 vCPUs (AMD EPYC), summing to 33 s.", "r²SCAN+rVV10 single point with band energies, 10 runs (6 atoms, 36 k-points): from 5 s (bands at 16 k-points, cell with vacuum) to 11 s (bands at 41 k-points) on 4 vCPUs (AMD EPYC), summing to 72 s.", "HSE06 single point with band energies, 2 runs (6 atoms): 9 s (72 k-points, bands at 3 k-points) and 12 s (25 k-points, bands at 2 k-points, cell with vacuum) on 16 vCPUs (AMD EPYC).", "r²SCAN+rVV10+SOC single point with band energies, 2 runs (6 atoms, 25 k-points, cell with vacuum): 7 s (bands at 12 k-points) and 7 s (with a search for the band edges over many further k-points) on 16 vCPUs (AMD EPYC).", "Together these used 18 vCPU-minutes."]}}